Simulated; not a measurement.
{"material": "amorphous SiO₂/largely crystalline HfO₂ with an oxide layer of 75% Ga and 25% C", "family": "dipole layers between amorphous silica and largely crystalline hafnia", "design": {"dopant": "C", "codopant": "Ga", "share": 75}, "added_cations_1e14_per_cm2": {"C": 1.81, "Ga": 5.44}, "method": "Learned potentials made this structure. NEP89 quenched the two films, and PET-MAD relaxed them, and then, with every mass set to 25 u, melted the middle of the stack at 5000 K, held it at 3200 K for 4.5 ps, cooled it to 1400 K in 9 ps and then to 100 K, and relaxed it. r²SCAN at 500 eV (PAW, Γ point, dipole correction) then relaxed it for up to 12 steps, towards 0.12 eV/Å. Atoms tagged 0 stayed where the potentials put them, and those tagged 2 moved as one body. The undoped stacks' and crystalline oxides' values were calculated beforehand in the DFT code, with the same PAW files. A threshold shift is the vacuum step of a blank, which is the same stack with a layer of HfO₂, less this stack's. In trials with C alone, no chain of bonds joined the silica to the hafnia in 12 of 16 cells. The shift of such a cell is that of two separate faces with the oxide between them, and not of a bonded gate stack. About half of the carbon was free CO₂.", "check_against_measurements": "This method missed its check: for six elements, differences between mean shifts were 0.32 V off, where 0.25 was allowed and predicting no change gives 0.44. That supports a large change's direction, and not its size. The other quantities are unchecked. No measured shift was compared for C. No measured shift was compared for Ga.", "limits": "There is no silicon channel, gate metal or fixed charge, and the layer was put at the interface by hand. The potentials have no explicit long-range electrostatics. PET-MAD's energies favour large dipoles more than r²SCAN's do, so it probably exaggerates differences between layers. The slab's free faces can set its gap. The melt's height is fixed by an assumed volume for each oxide, which the added thickness mostly repeats.", "note": "This is one small glass. Its step scatters from glass to glass by 0.6 to 1.2 V, depending on the layer, so only the mean of many is a prediction. A state's shares are as the DFT code divides it among the atoms, and another division would give other shares.", "zero_of_the_shifts": "The blank only adds HfO₂ to HfO₂, which should shift nothing, yet its vacuum step lies 0.26 ± 0.05 V from that of the stack with no layer, for an unknown cause. So the zero of these shifts is unsure by about that much, and those from the blank were mostly more negative than the measured ones.", "threshold_shift_of_all_cells_V": {"mean": 0.051, "standard_error": 0.082, "cells": 126, "mean_from_the_stack_with_no_layer": 0.314}, "r2SCAN": {"vacuum_step_hafnia_less_silica_eV": -2.969, "slab_gap_eV": 3.1, "highest_filled_state_shares": {"Si": 0.05, "O": 0.95, "Hf": 0.0, "Ga": 0.0, "C": 0.0}, "lowest_empty_state_shares": {"Si": 0.0, "O": 0.47, "Hf": 0.31, "Ga": 0.21, "C": 0.0}, "threshold_shift_V": 1.036, "largest_force_left_eV_per_angstrom": 2.777, "dopants": {"C": {"effective_coordination_number": 1.98, "oxygen_bond_angstrom": 1.175, "share_of_its_oxygens_on_Si": 0.0, "share_of_its_oxygens_on_Hf": 0.0}, "Ga": {"effective_coordination_number": 4.05, "oxygen_bond_angstrom": 1.874, "share_of_its_oxygens_on_Si": 0.09, "share_of_its_oxygens_on_Hf": 0.82}}, "Si_O_Si_bridges": 47, "oxygens_on_one_Si": 3, "O_O_bonds": 0}, "structure_from_the_learned_potentials": {"cell_angstrom": [10.5, 10.5, 29.0], "elements": "Si O O O O Si Si O O O Si O Si O O Si Si O Si Si O O O O O O O Si O O Si O O O O O O O Si O Si Si O O Si O Si O O O O Si O O O O Si O O O Si O O Si O O Si O O Si Si Si O Hf Hf O O O O O O O O Hf O Hf O O O O O Hf O Hf O Hf O O O O O Hf Hf O O Hf Hf O O O O O Hf Hf O O O O Hf Hf O O O O Hf Hf O O O O Hf Hf O O Hf Hf O Hf Hf O O O Hf O O Ga O O Ga O O Ga O O C O O O C O Ga Ga Ga O O", "tags": "000001011011011100101010101100101100001101100101011011011110000110100100221222121111112221212121122121112212111222111122122112111222222112212211111111111111111111111", "positions_angstrom": [[2.89, 8.423, 5.794], [7.888, 6.806, 6.143], [8.286, 2.009, 7.121], [9.665, 8.575, 5.646], [4.387, 8.602, 5.219], [9.6, 1.642, 12.352], [6.776, 9.222, 8.676], [4.226, 3.331, 9.839], [0.183, 4.918, 12.602], [8.072, 8.752, 7.812], [0.57, 9.717, 12.321], [0.363, 5.821, 10.144], [1.938, 3.24, 6.861], [7.239, 10.395, 9.656], [8.169, 5.537, 13.033], [9.268, 5.708, 9.92], [1.843, 8.073, 8.336], [3.144, 2.26, 6.382], [7.629, 6.751, 12.077], [1.388, 6.0, 6.336], [6.343, 2.06, 10.538], [4.971, 0.527, 5.629], [2.076, 9.143, 12.242], [1.742, 9.541, 5.437], [8.775, 4.405, 10.795], [8.966, 5.626, 8.331], [8.562, 6.944, 10.739], [9.163, 4.411, 12.401], [0.643, 9.047, 7.794], [0.4, 2.81, 6.557], [0.535, 1.131, 10.064], [2.182, 4.626, 6.098], [3.76, 6.752, 10.14], [9.05, 2.962, 13.14], [7.006, 9.18, 5.384], [5.868, 2.868, 6.074], [1.496, 6.551, 7.868], [10.315, 5.756, 6.039], [2.737, 7.887, 11.263], [6.118, 8.08, 9.636], [8.16, 8.385, 6.218], [6.94, 0.651, 11.071], [8.301, 0.788, 11.935], [10.125, 0.452, 6.167], [8.85, 5.644, 6.707], [2.116, 1.571, 10.066], [0.329, 9.528, 6.256], [1.996, 8.396, 9.881], [4.987, 1.571, 8.133], [10.324, 2.228, 11.032], [2.053, 6.611, 12.02], [9.874, 1.693, 7.138], [0.222, 10.2, 10.765], [5.941, 10.41, 12.059], [2.157, 7.042, 5.359], [6.142, 6.354, 11.547], [5.161, 7.273, 10.646], [2.13, 4.087, 11.054], [7.511, 8.096, 12.999], [5.635, 9.435, 7.549], [4.702, 1.822, 6.54], [6.578, 3.609, 8.435], [3.113, 8.473, 7.411], [1.229, 5.37, 11.448], [0.202, 0.681, 13.112], [1.97, 3.516, 8.446], [2.626, 3.124, 9.869], [10.328, 1.296, 8.623], [8.047, 4.34, 6.243], [5.553, 2.633, 9.26], [7.188, 3.207, 6.965], [5.518, 9.542, 5.936], [3.45, 2.113, 21.953], [10.45, 0.642, 23.346], [1.66, 7.421, 18.37], [6.946, 2.112, 21.958], [5.195, 4.6, 23.723], [5.201, 7.041, 23.774], [5.007, 8.773, 17.266], [5.202, 9.849, 23.719], [9.622, 10.014, 15.556], [8.536, 7.49, 15.994], [8.668, 5.985, 19.588], [6.523, 7.882, 16.155], [4.576, 2.535, 13.105], [10.421, 4.852, 19.594], [10.447, 4.64, 21.766], [10.444, 7.364, 21.961], [10.455, 9.892, 21.762], [8.759, 8.678, 20.074], [1.702, 9.847, 23.717], [5.462, 9.059, 13.415], [3.447, 4.641, 21.768], [3.469, 4.906, 19.666], [10.448, 2.115, 21.96], [6.863, 4.936, 19.628], [1.853, 8.759, 19.946], [3.448, 7.362, 21.964], [8.696, 4.6, 23.722], [8.011, 1.767, 17.048], [6.952, 7.36, 21.955], [1.777, 2.156, 18.682], [8.805, 7.458, 18.158], [10.417, 8.756, 18.119], [1.702, 1.788, 23.77], [3.451, 0.642, 23.344], [5.248, 2.444, 18.125], [8.694, 7.044, 23.781], [1.607, 3.118, 14.389], [2.152, 9.024, 16.835], [8.599, 3.516, 20.04], [3.454, 9.886, 21.763], [6.948, 5.894, 23.35], [8.696, 3.23, 22.248], [6.06, 1.102, 19.291], [4.158, 9.914, 14.57], [3.35, 3.45, 18.143], [8.806, 0.772, 19.647], [6.947, 0.644, 23.349], [8.698, 8.48, 22.246], [5.168, 8.928, 20.004], [1.696, 4.596, 23.722], [8.702, 9.853, 23.714], [5.111, 3.54, 20.118], [3.925, 10.223, 16.456], [1.697, 8.478, 22.246], [3.415, 0.708, 18.441], [4.997, 1.383, 16.489], [6.631, 3.872, 18.012], [5.196, 1.793, 23.776], [5.197, 3.232, 22.248], [5.201, 8.478, 22.247], [1.692, 7.039, 23.776], [6.949, 9.89, 21.765], [10.443, 5.892, 23.352], [7.061, 10.035, 19.644], [1.732, 3.532, 20.161], [1.699, 3.23, 22.246], [3.445, 5.892, 23.353], [0.05, 6.245, 17.947], [8.696, 1.793, 23.775], [6.949, 4.638, 21.767], [10.444, 10.138, 19.682], [2.056, 1.249, 15.677], [0.474, 0.731, 17.909], [8.024, 0.13, 16.367], [3.482, 6.588, 18.203], [4.369, 8.258, 11.814], [8.824, 2.335, 18.559], [6.735, 6.823, 18.028], [5.511, 7.406, 14.65], [3.166, 10.195, 19.947], [1.576, 0.842, 20.214], [0.003, 3.262, 18.292], [1.834, 2.174, 14.991], [10.154, 8.638, 13.1], [7.08, 9.624, 15.076], [5.18, 6.064, 19.993], [4.428, 3.662, 13.347], [7.638, 9.343, 17.77], [8.833, 8.631, 14.341], [5.052, 7.5, 18.761], [0.537, 9.866, 16.656], [1.654, 5.997, 19.868], [4.259, 4.773, 13.622]]}, "structure_after_r2SCAN": {"cell_angstrom": [10.5, 10.5, 29.0], "elements": "Si O O O O Si Si O O O Si O Si O O Si Si O Si Si O O O O O O O Si O O Si O O O O O O O Si O Si Si O O Si O Si O O O O Si O O O O Si O O O Si O O Si O O Si O O Si Si Si O Hf Hf O O O O O O O O Hf O Hf O O O O O Hf O Hf O Hf O O O O O Hf Hf O O Hf Hf O O O O O Hf Hf O O O O Hf Hf O O O O Hf Hf O O O O Hf Hf O O Hf Hf O Hf Hf O O O Hf O O Ga O O Ga O O Ga O O C O O O C O Ga Ga Ga O O", "tags": "000001011011011100101010101100101100001101100101011011011110000110100100221222121111112221212121122121112212111222111122122112111222222112212211111111111111111111111", "positions_angstrom": [[2.89, 8.423, 5.794], [7.888, 6.806, 6.143], [8.286, 2.009, 7.121], [9.665, 8.575, 5.646], [4.387, 8.602, 5.219], [9.556, 1.593, 12.365], [6.776, 9.222, 8.676], [4.214, 3.289, 9.887], [0.114, 4.973, 12.612], [8.072, 8.752, 7.812], [0.616, 9.696, 12.308], [0.315, 5.877, 10.164], [1.938, 3.24, 6.861], [7.23, 10.35, 9.708], [8.048, 5.494, 12.993], [9.226, 5.71, 9.916], [1.843, 8.073, 8.336], [3.144, 2.26, 6.382], [7.48, 6.725, 12.05], [1.388, 6.0, 6.336], [6.444, 2.126, 10.486], [4.971, 0.527, 5.629], [2.12, 9.095, 12.236], [1.742, 9.541, 5.437], [8.781, 4.374, 10.772], [8.966, 5.626, 8.331], [8.461, 6.906, 10.741], [9.11, 4.408, 12.382], [0.643, 9.047, 7.794], [0.4, 2.81, 6.557], [0.524, 1.12, 10.057], [2.182, 4.626, 6.098], [3.712, 6.666, 10.085], [9.064, 2.954, 13.138], [7.006, 9.18, 5.384], [5.868, 2.868, 6.074], [1.496, 6.551, 7.868], [10.315, 5.756, 6.039], [2.724, 7.811, 11.172], [6.135, 8.007, 9.562], [8.16, 8.385, 6.218], [6.904, 0.69, 11.06], [8.232, 0.735, 12.012], [10.125, 0.452, 6.167], [8.85, 5.644, 6.707], [2.094, 1.574, 10.093], [0.329, 9.528, 6.256], [1.946, 8.389, 9.877], [4.987, 1.571, 8.133], [10.27, 2.174, 11.042], [2.065, 6.575, 12.018], [9.874, 1.693, 7.138], [0.248, 10.182, 10.773], [5.713, 10.616, 11.954], [2.157, 7.042, 5.359], [6.008, 6.304, 11.509], [5.121, 7.246, 10.536], [2.057, 4.079, 11.041], [7.341, 8.086, 12.931], [5.635, 9.435, 7.549], [4.702, 1.822, 6.54], [6.578, 3.609, 8.435], [3.113, 8.473, 7.411], [1.178, 5.369, 11.438], [0.201, 0.646, 13.12], [1.97, 3.516, 8.446], [2.61, 3.124, 9.872], [10.328, 1.296, 8.623], [8.047, 4.34, 6.243], [5.55, 2.645, 9.25], [7.188, 3.207, 6.965], [5.518, 9.542, 5.936], [2.806, 2.592, 21.471], [9.805, 1.121, 22.864], [1.023, 7.897, 17.917], [6.301, 2.591, 21.476], [4.55, 5.078, 23.241], [4.556, 7.52, 23.292], [4.375, 9.151, 16.86], [4.557, 10.328, 23.237], [8.88, 10.323, 15.08], [7.957, 7.851, 15.654], [8.046, 6.448, 19.2], [5.905, 8.27, 15.708], [5.107, 2.815, 13.366], [9.785, 5.313, 19.122], [9.802, 5.119, 21.284], [9.8, 7.842, 21.479], [9.811, 10.37, 21.28], [8.129, 9.171, 19.625], [1.058, 10.325, 23.235], [4.629, 9.593, 13.221], [2.803, 5.12, 21.285], [2.807, 5.372, 19.18], [9.803, 2.594, 21.478], [6.23, 5.438, 19.168], [1.194, 9.263, 19.49], [2.804, 7.84, 21.481], [8.051, 5.079, 23.24], [7.359, 2.149, 16.562], [6.308, 7.838, 21.473], [1.096, 2.657, 18.117], [8.168, 7.903, 17.754], [9.768, 9.217, 17.664], [1.058, 2.267, 23.287], [2.806, 1.121, 22.862], [4.64, 2.935, 17.683], [8.05, 7.523, 23.299], [2.063, 3.348, 13.744], [1.488, 9.533, 16.402], [7.982, 3.976, 19.583], [2.81, 10.365, 21.28], [6.304, 6.372, 22.868], [8.052, 3.709, 21.766], [5.356, 1.54, 18.84], [3.276, 10.599, 14.188], [2.72, 3.93, 17.663], [8.119, 1.271, 19.164], [6.303, 1.123, 22.867], [8.053, 8.958, 21.764], [4.652, 9.302, 19.58], [1.051, 5.075, 23.24], [8.058, 10.332, 23.232], [4.469, 4.007, 19.636], [3.33, 10.675, 16.121], [1.053, 8.956, 21.764], [2.738, 1.179, 18.0], [4.414, 1.836, 16.095], [6.129, 4.273, 17.597], [4.551, 2.272, 23.294], [4.553, 3.711, 21.766], [4.557, 8.957, 21.765], [1.047, 7.517, 23.293], [6.304, 10.368, 21.283], [9.799, 6.371, 22.869], [6.386, 10.49, 19.166], [1.085, 4.006, 19.649], [1.054, 3.709, 21.764], [2.801, 6.37, 22.871], [-0.58, 6.707, 17.519], [8.052, 2.271, 23.293], [6.305, 5.116, 21.285], [9.731, 10.637, 19.191], [1.604, 2.024, 15.654], [-0.221, 1.189, 17.407], [7.284, 0.518, 15.874], [2.824, 7.046, 17.753], [4.306, 8.348, 11.538], [8.115, 2.838, 18.046], [6.115, 7.224, 17.63], [4.746, 7.885, 14.276], [2.37, 10.778, 19.526], [0.843, 1.389, 19.709], [-0.674, 3.742, 17.794], [1.851, 2.655, 14.642], [10.22, 8.586, 13.096], [6.049, 10.1, 14.82], [4.518, 6.503, 19.547], [5.117, 3.82, 13.966], [6.998, 9.756, 17.332], [8.679, 8.678, 14.018], [4.421, 7.93, 18.322], [-0.163, 10.315, 16.174], [1.008, 6.49, 19.427], [5.111, 4.813, 14.584]]}, "run_times": ["melt and quench of 2 cells with the learned potential PET-MAD, 64 runs (165 atoms): 2,053 to 5,381 s each on 4 vCPUs (AMD EPYC, Intel Xeon).", "r²SCAN relaxation, 126 runs (165 atoms): 139 to 1,157 s each on 16 vCPUs (AMD EPYC, Intel Xeon).", "HSE06 single point, 4 runs (165 atoms): 400 to 751 s each on 16 vCPUs (AMD EPYC, Intel Xeon)."]}